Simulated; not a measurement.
{"formula": "LiEu(SO4)2", "space_group": "P-4n2", "property": "phonon spectrum", "method": {"name": "harmonic phonons by finite displacements in r²SCAN", "program": "Our DFT code for the forces and phonopy 4.13 for the interpolation, with our own scripts for the force constants and sums", "known_error": "In our tests of r²SCAN, 11 of 136 crystals with a measured structure had an imaginary mode, and in 7 crystals whose lowest mode was at 20i to 73i cm⁻¹, VASP's lay within 9 cm⁻¹ of it."}, "notes": ["The force constants are from frozen waves at 6 distinct wavevectors, on a superlattice that is at least 12 Å across.", "The LO–TO splitting is from Born charges and ε∞ found by perturbation theory in our DFT code with PBEsol+U, on the crystal as relaxed in PBEsol+U, with a U of 8.8 eV on Eu, so the longitudinal modes and the highest frequency are less sure than the rest.", "The zone's boundary is listed only where a wave doubles the cell.", "The dispersion's lines are in the reciprocal axes of the conventional cell, and run from Γ up to the wave that doubles the primitive cell. A point with * is interpolated, which is least sure for the lowest branches, and can make a real mode imaginary. At ζ = 0 the longitudinal modes have their shift for that direction.", "A negative frequency is an imaginary one.", "The remaining notes are on the crystal's structure and ground state.", "r²SCAN puts Eu's filled 4f levels too high, which narrows the gap of a compound of divalent Eu or closes it, and its volume can be 5% too small. It also binds trivalent Eu too weakly, by about 0.6 eV for each Eu atom beyond its usual error, in our test against measurement.", "Beside the open 4f shell of trivalent Ce, Eu or Yb, the gap in r²SCAN usually opens at the 4f levels, and was 4 to 8 times too narrow in our tests on five oxides.", "r²SCAN can choose the wrong magnetic order, or give one to a crystal that really has none."], "caution": "Some of these results are doubtful; see the notes after them.", "values": {"has_imaginary_modes": true, "most_imaginary_frequency_cm-1": -130, "most_imaginary_at": "M", "highest_frequency_cm-1": 1214, "optical_frequencies_at_gamma_cm-1": [-127, -127, 63, 70, 96, 96, 100, 100, 104, 106, 119, 119, 139, 146, 152, 152, 154, 204, 204, 209, 209, 216, 233, 239, 244, 244, 259, 293, 293, 386, 388, 388, 399, 496, 496, 509, 517, 534, 537, 586, 586, 588, 590, 590, 591, 619, 624, 635, 635, 656, 669, 736, 736, 967, 967, 974, 979, 1022, 1022, 1036, 1060, 1110, 1115, 1115, 1124, 1134, 1139, 1139, 1214], "frequencies_at_zone_boundary_cm-1": {"M": [-130, -130, 36, 36, 50, 50, 71, 71, 86, 86, 119, 119, 129, 129, 135, 135, 145, 145, 145, 145, 206, 206, 208, 208, 224, 224, 244, 244, 253, 253, 293, 293, 391, 391, 392, 392, 497, 497, 513, 513, 536, 536, 586, 586, 589, 589, 594, 594, 622, 622, 634, 634, 670, 670, 739, 739, 968, 968, 979, 979, 1025, 1025, 1045, 1045, 1111, 1111, 1125, 1125, 1144, 1144, 1201, 1201], "X": [-128, -128, 42, 42, 66, 66, 79, 79, 109, 109, 114, 114, 124, 124, 130, 130, 143, 143, 154, 154, 169, 169, 209, 209, 231, 231, 243, 243, 264, 264, 293, 293, 387, 387, 395, 395, 508, 508, 513, 513, 528, 528, 586, 586, 590, 590, 592, 592, 622, 622, 646, 646, 666, 666, 741, 741, 970, 970, 978, 978, 1022, 1022, 1049, 1049, 1112, 1112, 1126, 1126, 1140, 1140, 1205, 1205], "A": [-126, -123, 32, 49, 57, 57, 78, 78, 104, 109, 118, 118, 125, 125, 125, 132, 145, 145, 147, 147, 204, 204, 205, 208, 224, 224, 234, 247, 247, 256, 285, 300, 389, 389, 389, 394, 495, 498, 514, 514, 534, 534, 586, 586, 586, 586, 594, 598, 621, 621, 633, 634, 664, 664, 736, 737, 968, 971, 973, 973, 1010, 1038, 1066, 1066, 1111, 1111, 1125, 1127, 1132, 1153, 1183, 1183], "R": [-124, -124, 50, 50, 83, 83, 91, 91, 104, 104, 112, 112, 127, 127, 130, 130, 142, 142, 154, 154, 173, 173, 205, 205, 227, 227, 246, 246, 254, 254, 293, 293, 389, 389, 392, 392, 506, 506, 515, 515, 525, 525, 586, 586, 589, 589, 593, 593, 622, 622, 649, 649, 656, 656, 737, 737, 971, 971, 972, 972, 1022, 1022, 1071, 1071, 1114, 1114, 1133, 1133, 1143, 1143, 1178, 1178], "Z": [-124, -124, 58, 58, 59, 59, 86, 86, 95, 95, 105, 105, 133, 133, 137, 137, 137, 137, 160, 160, 205, 205, 207, 207, 225, 225, 242, 242, 245, 245, 293, 293, 388, 388, 392, 392, 495, 495, 513, 513, 535, 535, 586, 586, 590, 590, 592, 592, 624, 624, 634, 634, 664, 664, 735, 735, 969, 969, 974, 974, 1022, 1022, 1086, 1086, 1123, 1123, 1126, 1126, 1129, 1129, 1181, 1181]}, "dispersion_cm-1": {"(ζ, 0, 0)": {"ζ = 0": [-127, -125, 0, 0, 0, 63, 70, 96, 98, 100, 104, 104, 106, 119, 124, 139, 146, 152, 153, 155, 204, 209, 209, 216, 233, 239, 242, 244, 246, 259, 293, 295, 386, 388, 388, 399, 496, 507, 509, 517, 534, 537, 586, 588, 589, 590, 591, 593, 619, 625, 635, 656, 658, 669, 736, 746, 967, 974, 975, 979, 1022, 1025, 1036, 1060, 1110, 1115, 1124, 1134, 1134, 1139, 1200, 1214], "ζ = 1/4*": [-128, -126, 23, 42, 44, 56, 70, 91, 105, 106, 107, 112, 115, 118, 122, 138, 142, 146, 154, 154, 191, 200, 209, 209, 221, 237, 243, 244, 260, 261, 293, 294, 386, 388, 391, 398, 501, 508, 510, 516, 531, 533, 586, 587, 589, 590, 591, 593, 620, 624, 638, 653, 661, 668, 737, 744, 968, 972, 977, 979, 1022, 1024, 1040, 1057, 1110, 1114, 1124, 1130, 1136, 1140, 1201, 1211], "ζ = 3/8*": [-128, -127, 33, 49, 59, 61, 71, 87, 108, 109, 113, 113, 119, 124, 126, 137, 140, 141, 154, 154, 178, 180, 209, 209, 226, 235, 243, 243, 262, 264, 293, 293, 386, 387, 393, 396, 505, 509, 511, 514, 528, 530, 586, 587, 590, 590, 591, 592, 621, 623, 641, 650, 663, 667, 739, 743, 969, 971, 978, 979, 1022, 1023, 1044, 1053, 1111, 1113, 1125, 1128, 1138, 1141, 1203, 1208], "ζ = 1/2": [-128, -128, 42, 42, 66, 66, 79, 79, 109, 109, 114, 114, 124, 124, 130, 130, 143, 143, 154, 154, 169, 169, 209, 209, 231, 231, 243, 243, 264, 264, 293, 293, 387, 387, 395, 395, 508, 508, 513, 513, 528, 528, 586, 586, 590, 590, 592, 592, 622, 622, 646, 646, 666, 666, 741, 741, 970, 970, 978, 978, 1022, 1022, 1049, 1049, 1112, 1112, 1126, 1126, 1140, 1140, 1205, 1205]}, "(ζ, ζ, 0)": {"ζ = 0": [-127, -125, 0, 0, 0, 63, 70, 96, 98, 100, 104, 104, 106, 119, 124, 139, 146, 152, 153, 155, 204, 209, 209, 216, 233, 239, 242, 244, 246, 259, 293, 295, 386, 388, 388, 399, 496, 507, 509, 517, 534, 537, 586, 588, 589, 590, 591, 593, 619, 625, 635, 656, 658, 669, 736, 746, 967, 974, 975, 979, 1022, 1025, 1036, 1060, 1110, 1115, 1124, 1134, 1134, 1139, 1200, 1214], "ζ = 1/4*": [-129, -127, 18, 32, 54, 65, 70, 90, 99, 104, 107, 113, 115, 122, 134, 137, 146, 148, 148, 153, 174, 203, 208, 209, 223, 235, 243, 244, 250, 271, 292, 294, 387, 390, 390, 397, 497, 509, 511, 515, 528, 537, 586, 586, 589, 590, 591, 593, 620, 623, 636, 648, 664, 670, 738, 743, 968, 971, 977, 980, 1022, 1025, 1041, 1054, 1110, 1114, 1124, 1128, 1139, 1142, 1200, 1209], "ζ = 11/24*": [-130, -130, 35, 41, 49, 50, 71, 71, 87, 87, 118, 119, 128, 129, 134, 136, 143, 145, 145, 146, 203, 206, 208, 208, 224, 225, 244, 244, 253, 255, 293, 293, 390, 391, 392, 392, 497, 498, 513, 513, 535, 536, 586, 586, 589, 589, 593, 594, 621, 622, 634, 635, 669, 670, 739, 739, 968, 968, 979, 979, 1025, 1025, 1045, 1046, 1111, 1111, 1125, 1125, 1144, 1144, 1201, 1201], "ζ = 1/2": [-130, -130, 36, 36, 50, 50, 71, 71, 86, 86, 119, 119, 129, 129, 135, 135, 145, 145, 145, 145, 206, 206, 208, 208, 224, 224, 244, 244, 253, 253, 293, 293, 391, 391, 392, 392, 497, 497, 513, 513, 536, 536, 586, 586, 589, 589, 594, 594, 622, 622, 634, 634, 670, 670, 739, 739, 968, 968, 979, 979, 1025, 1025, 1045, 1045, 1111, 1111, 1125, 1125, 1144, 1144, 1201, 1201]}, "(0, 0, ζ)": {"ζ = 0": [-127, -127, 0, 0, 0, 63, 70, 96, 96, 100, 100, 104, 106, 119, 119, 146, 152, 152, 155, 199, 204, 204, 209, 215, 221, 233, 239, 244, 244, 259, 293, 293, 386, 388, 388, 399, 496, 496, 509, 517, 534, 537, 586, 586, 589, 590, 590, 591, 624, 625, 635, 635, 656, 669, 736, 736, 967, 967, 974, 979, 1022, 1022, 1060, 1098, 1115, 1115, 1124, 1134, 1139, 1139, 1162, 1214], "ζ = 1/4*": [-126, -126, 28, 28, 55, 76, 85, 85, 96, 96, 96, 100, 116, 127, 127, 135, 147, 147, 154, 197, 204, 204, 206, 209, 219, 235, 237, 243, 243, 254, 293, 293, 388, 388, 388, 397, 495, 495, 510, 515, 534, 536, 586, 586, 589, 591, 591, 591, 624, 625, 634, 634, 659, 668, 735, 735, 968, 968, 973, 977, 1022, 1022, 1068, 1097, 1119, 1119, 1123, 1130, 1136, 1136, 1165, 1203], "ζ = 1/2": [-124, -124, 58, 58, 59, 59, 86, 86, 95, 95, 105, 105, 133, 133, 137, 137, 137, 137, 160, 160, 205, 205, 207, 207, 225, 225, 242, 242, 245, 245, 293, 293, 388, 388, 392, 392, 495, 495, 513, 513, 535, 535, 586, 586, 590, 590, 592, 592, 624, 624, 634, 634, 664, 664, 735, 735, 969, 969, 974, 974, 1022, 1022, 1086, 1086, 1123, 1123, 1126, 1126, 1129, 1129, 1181, 1181]}}, "density_of_states": {"bin_width_cm-1": 100, "percent_of_modes": [10, 17, 15, 6, 1, 16, 8, 3, 0, 6, 6, 10, 1], "percent_imaginary": 2.8}, "mean_frequency_cm-1": null, "zero_point_energy_meV_per_atom": null, "vibrational_entropy_J_per_K_mol_atoms": null, "isochoric_heat_capacity_J_per_K_mol_atoms": null}, "structure": {"cell": {"a": 7.599, "c": 6.142}, "sites": [["Li", "2c", 0, 0.5, 0.25], ["Eu", "2d", 0, 0.5, 0.75], ["S", "4f", 0.2214, 0.2786, 0.25], ["O", "8i", 0.0949, 0.798, 0.678], ["O", "8i", 0.097, 0.3248, 0.0702]], "relaxed_in": "r²SCAN", "starting_structure": "a measured one from the Crystallography Open Database"}, "ground_state": {"method": "r²SCAN", "program": "our DFT code", "energy_above_hull_meV_per_atom": 128, "magnetic_order": "ferromagnetic", "kind_of_order_is_decided_in_this_method": false}, "notes_on_the_results": {"notes": ["There are imaginary modes at 6 of the 6 wavevectors that were calculated. The lowest calculated mode is 130i cm⁻¹ at M. It has 73% of its kinetic energy on Li and 23% on O, and moves the atoms mostly perpendicular to c. Li moves furthest. So the crystal would distort at 0 K, unless zero-point motion prevents it. Heat can make such a structure stable, which harmonic phonons can't show.", "The optical frequencies at Γ are without the shift of the longitudinal modes, which takes none above the highest.", "The sums over the modes don't count as values, since they need every mode to be real. With every imaginary mode, which is 2.8% of all, taken as a real one of the same size, the sums over the zone give a mean frequency of 496 cm⁻¹, a zero-point energy of 92.3 meV per atom, and at 298 K an entropy of 18.4 and a heat capacity of 16.0 J/(K·mol of atoms). The lowest gap in the spectrum runs from 271 to 285 cm⁻¹.", "The forces are those of its calculated ferromagnetic order at 0 K.", "The remaining notes are on the crystal's structure and ground state.", "Its volume ends 9% larger than in the measured structure from which it began, which is beyond the usual error.", "The crystal's relaxation began in space group Pnn2 with 24 atoms in the primitive cell, and ended within 0.03 Å of the higher symmetry of space group P-4n2.", "Its Eu has a moment of about 6 μB, which marks it as trivalent, or nearly so. The real trivalent ion has no moment in its ground state, since its orbital moment, which is left out here, cancels its spin. r²SCAN also puts its one empty majority-spin 4f level at or just above the Fermi level, which closes any real gap or makes it far too narrow.", "The magnetic order is undecided, since the lowest states are too close to rank with confidence.", "The gap depends on the order: in r²SCAN and on the same k-points, another state, with opposed spins and no net moment, has a gap that is 0.06 eV wider."]}, "run_times": {"this_property": ["Our DFT code, r²SCAN single point, 87 runs (spin-polarised): from 40 s (24 atoms, 192 k-points) to 6.0 min (48 atoms, 96 k-points) on 16 vCPUs, summing to 3.7 h.", "Our DFT code, PBEsol+U single point, 4 runs (24 atoms, spin-polarised): from 12 s (3×3×3 k-mesh, light settings) to 27 s (36 k-points) on 4 vCPUs (AMD EPYC), summing to 82 s.", "Our DFT code, PBEsol+U search for the lowest filling of the orbitals, 2 runs (24 atoms, 8 k-points, spin-polarised, light settings): 11 to 43 s each on 4 vCPUs (AMD EPYC).", "Our DFT code, PBEsol+U relaxation, 2 runs (24 atoms, spin-polarised): 27 s (120 k-points, 2 steps) and 33 s (36 k-points, 8 steps) on 16 vCPUs (AMD EPYC).", "Our DFT code, PBEsol+U single point with band energies, 3 runs (24 atoms, 120 k-points, spin-polarised): from 25 s (bands at 7 k-points) to 40 s (bands at 57 k-points) on 16 vCPUs (AMD EPYC), summing to 92 s.", "Our DFT code, PBEsol+U DFPT permittivity and Born charges with their ground state (24 atoms, 48 k-points, 192-point k-mesh for the field's response in a reduced basis, spin-polarised): 5.3 min on 16 vCPUs (AMD EPYC).", "phonopy, phonon spectrum and thermal properties from given force constants (24 atoms): 4 s on 4 vCPUs (AMD EPYC).", "phonopy, phonon density of states from given force constants (24 atoms): 2 s on 4 vCPUs (AMD EPYC).", "phonopy, phonon dispersion from given force constants (24 atoms): 2 s on 4 vCPUs (AMD EPYC).", "Together these used 62 vCPU-hours."]}}